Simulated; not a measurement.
{"formula": "C10H8O8Zn", "space_group": "C2/c", "property": "refractive index and optical absorption", "method": {"name": "r²SCAN+rVV10 by independent particles, moved to HSE06's gap, without excitons, local fields, phonons or spin–orbit coupling", "program": "dft", "known_error": "In our tests on 54 crystals with direct gaps over 1.2 eV, it missed the refractive index measured below the gap by 3% on average, while Abbe numbers were about a quarter too high, and absorption near the edge was often only half the measured."}, "notes": ["Local fields would lower the index and the absorption most for light polarised perpendicular to its chains.", "The onsets share the error of HSE06's gap. In our tests on 150 semiconductors to which it gave 1 to 4 eV, HSE06 missed the measured gap by 0.3 eV on average, and was up to about 1 eV too narrow in ionic ones.", "Coordinates of k are in the reciprocal axes of the conventional cell.", "The remaining notes are on the crystal's structure and ground state.", "The gap in r²SCAN+rVV10 is typically 20 to 30% too narrow, by our tests."], "values": {"refractive_index_at_long_wavelengths": 1.89, "electronic_permittivity": 3.57, "refractive_index_at_589_nm": 2.06, "refractive_index_at_589_nm_by_polarisation": {"at 3° from c": 1.81, "nearly perpendicular to the bc plane": 1.98, "along b": 2.34}, "birefringence_at_long_wavelengths": 0.331, "birefringence_at_589_nm": 0.537, "abbe_number": 4.4, "onset_of_direct_absorption_at_1_per_μm_eV": 2.89, "onset_above_band_gap_eV": 0.02, "onset_of_direct_absorption_at_10_per_μm_eV": 2.92, "direct_absorption_at_589_nm_per_μm": 0, "efficiency_of_an_ideal_solar_cell_0.5_μm_thick_by_direct_absorption_percent": 5.8}, "structure": {"cell": {"a": 15.095, "b": 5.841, "c": 11.788, "beta": 100.93}, "sites": [["Zn", "4e", 0, 0.1604, 0.25], ["H", "8f", 0.0134, 0.5138, 0.1192], ["H", "8f", 0.0382, 0.2925, 0.0562], ["H", "8f", 0.1314, 0.1011, 0.6041], ["H", "8f", 0.2207, 0.2785, 0.2], ["C", "8f", 0.0985, 0.187, 0.8671], ["C", "8f", 0.1736, 0.3469, 0.8874], ["C", "8f", 0.1978, 0.0431, 0.5962], ["C", "8f", 0.2444, 0.152, 0.1464], ["C", "8f", 0.2453, 0.3504, 0.4654], ["O", "8f", 0.0274, 0.2272, 0.9063], ["O", "8f", 0.04, 0.3581, 0.1335], ["O", "8f", 0.109, 0.0099, 0.8083], ["O", "8f", 0.1666, 0.4668, 0.4558]], "relaxed_in": "r²SCAN+rVV10", "starting_structure": "a measured one from the Crystallography Open Database"}, "ground_state": {"method": "r²SCAN+rVV10", "program": "dft", "energy_above_hull_meV_per_atom": 200, "magnetic_order": "none"}, "notes_on_the_results": {"notes": ["Every transition is moved up by 0.62 eV, which makes the least direct gap 2.89 eV, as in HSE06. The band gap in HSE06 is 2.86 eV, and without phonons nothing is absorbed between the two.", "The transition across r²SCAN+rVV10's least direct gap, at the zone-boundary point k = (1, 0, 0), is allowed: its Kane energy 2|p|²/m is 1.88 eV, as a mean over polarisations. That is summed over the 2 transitions within about 0.03 eV of the lowest.", "Some polarisation reaches 1 per μm at 2.89 eV, and at 3.95 eV all of them do, a spread of 1.06 eV. The first polarisation lies at 46° from a and the last at 25° from c, 80° apart.", "Up to 10 eV, the mean ε₂, smoothed, has peaks of 5.8 at 3.1 eV, 3.6 at 5.5 eV, 1.5 at 6.4 eV and 1.2 at 7.6 eV.", "Sunlight (AM1.5G) offers 2.7 mA/cm² above the band gap of 2.86 eV, of which a film 500 nm thick on a mirror, with no reflection at its front, absorbs 2.5. With only the radiative loss of a perfect absorber with that gap, a film's efficiency would be 5.8%."]}, "run_times": {"this_property": ["HSE06 single point with band energies (54 atoms, 24 k-points, bands at 3 k-points): 33 s on 32 vCPUs (AMD EPYC).", "r²SCAN+rVV10 single point with independent-particle optics, 2 runs (54 atoms, 36 k-points): 30 s (1 k-point for the optics, 70 empty bands) and 8.7 min (127 empty bands) on 16 vCPUs (AMD EPYC).", "Together these used 2.7 vCPU-hours."]}}